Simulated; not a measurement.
{"conductor": "RhAl (CsCl type)", "boundary": "Σ11 (113)[1-10] symmetric tilt boundary", "disorientation_deg": 50.5, "series": ["The resistance of grain boundaries in RhAl (CsCl type): symmetric tilt about [1-10]", "The resistance of grain boundaries in RhAl (CsCl type): symmetric tilt about [11-2]", "The resistance of grain boundaries in RhAl (CsCl type): the misorientation of the (113) twin, on other planes through [1-10]", "The resistance of the Σ11 (113)[1-10] symmetric tilt boundary in cubic conductors"], "method": "Landauer transmission at zero bias between two semi-infinite perfect crystals, from plane-wave PAW DFT in our DFT code, in r²SCAN, PBEsol and LAK (the meta-GGA of Lebeda, Aschebrock and Kümmel), all on one structure. The junction's potential comes from a slab of 109 atoms, with about 15 Å or more of each crystal, k-points that span 38 Å or more, a Gaussian smearing of 0.1 eV and no search for lower electronic states. The program then solved that slab again with Fermi–Dirac occupations at 300 K, on k-points that it chose for an error of 1% in the resistance (133 inequivalent ones in r²SCAN, where the table of runs counts the first run's). Each crystal's potential comes from a bulk run of its own. The plane waves fade out smoothly around 450 eV in r²SCAN, 360 eV in PBEsol and 570 eV in LAK. The conductance per area, G, is averaged over the electrons' energies at 300 K, with the atoms at rest, and is summed over 853 inequivalent k-points in r²SCAN, which the program refined. With G₁ and G₂ the perfect crystals' ballistic conductances, the specific resistance is 1/G − (1/G₁ + 1/G₂)/2, a formula that takes the arriving electrons' directions to be randomised. 1 fΩ m² is 10⁻¹⁵ Ω m².", "structure_found_by": "The clean boundary is flat, ordered and at 0 K. 613 trials on interatomic potentials, ranked by the learned potential PET-MAD, proposed its forms, at the crystal's own composition. r²SCAN relaxed the best in a periodic bicrystal, whose boundaries are about 13 Å apart, and this is the lowest that ended soundly, or the simplest that ties with it. It was then set between two perfect crystals at r²SCAN's lattice, which were held at the offset of that bicrystal's grains, and r²SCAN relaxed the 20 Å between them again, in a slab with about 7 Å or more of each.", "tests": "On 15 ordered grain boundaries in 11 conductors, 25 Å of each crystal in the slab changed the resistance by at most 0.5%. Relaxing a region about 10 Å thicker around each of those boundaries changed its resistance by at most 2%. As a second code, SIESTA with TBtrans repeated 200 of our smaller ordered boundaries in PBEsol, on the same structures and by the same formula. Of those, 95 had a guest, and 183 were drawn at random. It gave no result on 2 more. Our DFT code's whole resistance differed from SIESTA's by a median 1.3%, and by at most 20%.", "lab_check": "We found no usable measurement of the resistance of a boundary or fault in such a compound. On elemental metals' clean boundaries this method missed its lab check, as in earlier studies, since real polycrystals resisted up to several times as much.", "doubts": ["Some of these results are doubtful; see the notes after them."], "results": {"r²SCAN": {"specific_resistance_fOhm_m2": 2.25, "conductance_per_fOhm_m2": 0.2212, "perfect_crystal's_ballistic_conductance_per_fOhm_m2": 0.44, "percent_of_channels_reflected": 49.7, "program's_estimate_of_the_k_sum's_error_in_the_conductance_percent": 0.5}, "PBEsol": {"specific_resistance_fOhm_m2": 2.18, "conductance_per_fOhm_m2": 0.2275, "perfect_crystal's_ballistic_conductance_per_fOhm_m2": 0.451, "percent_of_channels_reflected": 49.5, "program's_estimate_of_the_k_sum's_error_in_the_conductance_percent": 0.5}, "LAK": {"specific_resistance_fOhm_m2": 2.36, "conductance_per_fOhm_m2": 0.2122, "perfect_crystal's_ballistic_conductance_per_fOhm_m2": 0.425, "percent_of_channels_reflected": 50.0, "program's_estimate_of_the_k_sum's_error_in_the_conductance_percent": 0.6}}, "range_across_methods_as_percent_of_their_mean": 8.0, "resistivity_that_one_such_boundary_across_a_line_every_10_nm_would_add_uOhm_cm": {"r²SCAN": 22.5, "PBEsol": 21.8, "LAK": 23.6}, "copper_calculated_likewise": {"boundary": "Σ5 (210)[001] symmetric tilt boundary", "specific_resistance_fOhm_m2": {"r²SCAN": 0.142, "PBEsol": 0.14, "LAK": 0.146}, "this_boundary's_over_that": {"r²SCAN": 16, "PBEsol": 16, "LAK": 16}}, "the_boundary": {"about": "In r²SCAN, for the clean boundary in the periodic bicrystal. A bond joins unlike atoms within 3.22 Å. An atom is disturbed if its neighbours lie, as a root mean square, over a tenth of the shortest bond from their places in either grain.", "lattice_constants_A": [2.979, 2.979, 2.979], "energy_J_m2": 1.49, "excess_volume_A3_per_A2": 0.4, "repeat's_area_A2": 29.4, "the_boundary's_plane_is": "a mirror", "disturbed_atoms_per_nm2": 30.6, "net_bonds_missing_per_nm2": 6.8, "shortest_distances_A": {"bicrystal": {"Al–Al": 2.79, "Al–Rh": 2.42, "Rh–Rh": 2.59}, "bulk": {"Al–Al": 2.98, "Al–Rh": 2.58, "Rh–Rh": 2.98}}}, "its_electrons": {"method": "r²SCAN", "percent_reflected_at_0.15_eV_below_the_Fermi_level_at_it_and_0.15_eV_above": [50, 50, 52], "least_and_most_Bader_charge_e": {"between_the_crystals": {"Al": [1.63, 2.15], "Rh": [-2.37, -1.87]}, "in_the_lower_crystal": {"Al": 2.15, "Rh": -2.14}}}, "structure": {"repeat_in_the_plane_A": [[4.2123, 0.0, 0.0], [2.1061, 6.9853, 0.0]], "lower_crystal": {"fills_the_heights_below_A": 3.118, "vectors_A": [[4.2123, 0.0, 0.0], [2.1061, 6.9853, 0.0], [2.1061, 1.9051, 0.8981]], "atoms_A": [["Rh", 3.159, 3.493, 6.486], ["Al", 3.159, 4.763, 8.731]]}, "atoms_between_A": [["Al", 1.053, 0.311, 3.344], ["Rh", 3.159, 4.752, 3.796], ["Al", 3.159, 2.212, 4.243], ["Rh", 5.265, 6.654, 4.69], ["Al", 5.265, 4.112, 5.145], ["Rh", 1.053, 1.579, 5.577], ["Al", 3.159, 6.014, 6.043], ["Rh", 3.159, 3.476, 6.481], ["Al", 3.159, 0.935, 6.938], ["Rh", 5.265, 5.365, 7.389], ["Al", 1.053, 2.847, 7.873], ["Rh", 1.053, 0.29, 8.247], ["Al", 3.159, 4.705, 8.759], ["Rh", 3.159, 2.196, 9.144], ["Al", 5.265, 6.582, 9.616], ["Rh", 5.265, 4.082, 10.166], ["Al", 1.053, 1.579, 10.513], ["Rh", 3.159, 5.929, 10.943], ["Al", 3.159, 3.442, 11.55], ["Rh", 3.159, 0.873, 11.676], ["Al", 5.265, 5.355, 12.971], ["Al", 1.053, 0.265, 12.971], ["Rh", 1.053, 2.768, 12.971], ["Rh", 3.159, 0.873, 14.266], ["Al", 3.159, 3.442, 14.392], ["Rh", 3.159, 5.929, 14.999], ["Al", 1.053, 1.579, 15.43], ["Rh", 5.265, 4.082, 15.776], ["Al", 5.265, 6.582, 16.326], ["Rh", 3.159, 2.196, 16.798], ["Al", 3.159, 4.705, 17.183], ["Rh", 1.053, 0.29, 17.695], ["Al", 1.053, 2.847, 18.07], ["Rh", 5.265, 5.365, 18.553], ["Al", 3.159, 0.935, 19.004], ["Rh", 3.159, 3.476, 19.462], ["Al", 3.159, 6.014, 19.899], ["Rh", 1.053, 1.579, 20.365], ["Al", 5.265, 4.112, 20.797], ["Rh", 5.265, 6.654, 21.252], ["Al", 3.159, 2.212, 21.7], ["Rh", 3.159, 4.752, 22.146], ["Al", 1.053, 0.311, 22.599]], "upper_crystal": {"fills_the_heights_above_A": 22.824, "vectors_A": [[-4.2123, 0.0, 0.0], [-2.1061, -6.9853, 0.0], [-2.1061, -1.9051, 0.8981]], "atoms_A": [["Rh", 3.159, 3.493, 19.457], ["Al", 3.159, 2.223, 21.702]]}}, "notes_on_the_results": {"doubts": ["In the transmission's longer slab r²SCAN leaves a force of 0.11 eV/Å on a relaxed atom."]}, "run_times": ["r²SCAN relaxation between two leads, in our DFT code (75 atoms): 13 s on one H200.", "r²SCAN transmission in our DFT code (109 atoms): 152 s on one H200.", "PBEsol transmission in our DFT code (109 atoms): 122 s on one H200.", "LAK transmission in our DFT code (109 atoms): 196 s on one H200."]}